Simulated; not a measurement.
{"formula": "Fe2Pd(P2O7)2", "space_group": "P2_1/c", "property": "Bader charges", "method": {"name": "r²SCAN+U (U = 2.5 eV on Fe), with Bader's analysis of the density", "program": "our DFT code", "known_error": "In our tests on over 100 crystals, our DFT code's and VASP's mean charges of an element differed by 0.01 e in the median, and by about 0.3 e at most, in perchlorates, where our DFT code's match a calculation with all the electrons."}, "notes": ["Sites are numbered by element in the order of the structure's list, and are given only where an element's atoms differ by 0.05 e or more.", "A Bader charge is not an oxidation state: in a salt it's usually smaller, and in an alloy it also counts how the atoms share the space.", "Our own script averages the atoms' charges, and gives any maximum of the density on a bond between two like atoms of a non-metal or metalloid to those atoms.", "The remaining notes are on the crystal's structure and ground state.", "In our tests on oxides, the gap in r²SCAN with a U missed measured ones by 0.5 eV on average, and was about as often too wide as too narrow.", "r²SCAN+U can choose the wrong magnetic order, or give one to a crystal that really has none."], "structure": {"cell": {"a": 6.672, "b": 5.213, "c": 17.014, "beta": 110.92}, "sites": [["Fe", "4e", 0.2193, 0.2529, 0.3792], ["Pd", "2a", 0, 0, 0], ["P", "4e", 0.1134, 0.2455, 0.6685], ["P", "4e", 0.4494, 0.2253, 0.5939], ["O", "4e", 0.0185, 0.525, 0.8796], ["O", "4e", 0.0337, -0.0052, 0.1222], ["O", "4e", 0.1347, 0.228, 0.2585], ["O", "4e", 0.2622, 0.21, 0.0106], ["O", "4e", 0.3507, 0.2209, 0.6669], ["O", "4e", 0.3782, 0.5747, 0.3824], ["O", "4e", 0.4744, 0.0441, 0.4114]], "relaxed_in": "r²SCAN+U (U = 2.5 eV on Fe)", "starting_structure": "a guess, made by putting other elements into another crystal's structure, and relaxing or resizing it with learned potentials"}, "values": {"mean_charges_e": {"Fe": 2.1, "Pd": 1.01, "P": 3.9, "O": -1.49}, "charges_of_unlike_sites_e": {"O1": -1.5, "O2": -1.39, "O3": -1.5, "O4": -1.41, "O5": -1.6, "O6": -1.51, "O7": -1.48}, "mean_basin_volumes_Å3": {"Fe": 7.5, "Pd": 20.0, "P": 2.8, "O": 15.7}}, "ground_state": {"method": "r²SCAN+U", "program": "our DFT code", "energy_above_hull_meV_per_atom": 0, "magnetic_order": "antiferromagnetic"}, "notes_on_the_results": {"notes": ["The basins leave out 4% of the cell, where the density is under 0.001 electrons per bohr³."]}, "run_times": {"this_property": ["Our DFT code, r²SCAN+U single point with Bader charges (84 atoms, 40 k-points, spin-polarised): 13 min on 16 vCPUs (AMD EPYC)."]}}